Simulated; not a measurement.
{"property": "XPS core-level shifts at a defect", "host": "zinc-blende GaAs", "formula": "GaAs", "space_group": "F-43m", "defect": "an interstitial Ag", "symbol": "Ag_i(+1)", "charge": 1, "series": ["Core-level shifts of Ag in zinc-blende GaAs", "Core-level shifts of the host's atoms around an interstitial guest in zinc-blende GaAs"], "method": "Every value is calculated by DFT, and not measured, in the plane-wave PAW program VASP 6.6.1. The cell has 216 sites, on a lattice from r²SCAN in our DFT code, with one mean-value k-point, a cutoff of 410 eV, a finer grid for the density than usual and the PAW files Ag, As_GW and Ga_GW. The Ga that gets a hole has Ga_d_GW instead, whose d shell is in the valence, both with the hole and without, but not in the relaxation or the table of atoms. The start is the lowest state of this charge in an earlier search of many sites, shapes and spins, in r²SCAN and HSE06. Its relaxation is in the meta-GGA r²SCAN, as a closed shell. That state's bonds, charges and core levels are used to choose at most three atoms, within 5.5 Å of the defect. On that structure, r²SCAN, the screened hybrid HSE06 and the GGA PBEsol give each one's binding energy as the difference of two total energies (ΔSCF), without and with a whole core hole. Its electron leaves the cell, the valence electrons relax, and the atoms and the other core electrons are held. The hole has no spin, and there is no spin–orbit coupling. Such an energy holds a constant of the PAW file, so only its shift is given, from a reference in the same supercell. Our own code aligns each cell with the perfect one by its far atoms' core levels, and takes out the potential of a charged defect's images, as Kumagai and Oba's point charges (Phys. Rev. B 89, 195205) in the crystal's calculated static permittivity. Bader charges are from critic2, with the smooth valence density summed in the whole density's basins, so they can differ from all-electron ones. The warm-ups start from neutral atoms' density, which in a charged cell draws a harmless warning from VASP's mixer (BRMIX).", "definitions": "A positive shift is to a higher binding energy. It's that between two peaks of one sample, with one Fermi level, in the limit of few defects. A defect that moves the Fermi level also moves all the peaks together, which isn't counted. A charged defect's own potential is counted, with no screening by free carriers or by a nearby defect of the other sign. The initial-state part is from the Kohn–Sham core level in the ground state, and the screening part is the rest, which is negative where the electrons screen the hole better than at the reference. The final state is the one that an SCF with a closed shell reached, and there are no satellites, widths or intensities. Few atoms lie beside a dilute defect, so a shift doesn't show that its peak could be seen. A small v is a vacancy.", "lab_check": "This method missed its lab check, whose mark was a mean miss of 25%. On 36 shifts of a host's atom with one or two known bonds changed, r²SCAN's mean miss was 0.63 eV, or 56% of the measured shifts' mean size (59% in HSE06 and 52% in PBEsol). Of the 34 that were measured at 0.3 eV or more, it gave 33 the right sign and 1 almost no shift, but it gave the smaller shift of Si–H in silicon the wrong sign. All are lines of O, C, Si, Ge or As, so no metal's line was checked, and none was measured at a lone defect in a bulk crystal. They are of the same bond at a surface, at an interface or in a film, where its strain, screening and charge differ. Our shift was too large in 13 of the 14 where our defect was charged (mostly O–H), and too small in 15 of the 22 where it was neutral. On 6 shifts between two forms of a guest, mostly in heavily doped or implanted samples, r²SCAN's mean miss was 2.55 eV (89%), with every sign right. Most of that miss is from two shifts in SiO₂ between forms of opposite charge, which it made about 2.5 times too large.", "known_error": "In our tests in r²SCAN, a cell about twice as large moved 35 shifts at 16 charged defects by a mean 0.02 eV (1.5% of their mean size) and at most 0.08, and 12 shifts at 6 neutral ones by a mean 0.04 eV (6%) and at most 0.15, at a deep defect in silicon. A cutoff of 600 eV with harder PAW files for the light elements moved 20 shifts by a mean 0.01 eV (0.7%). Like atoms' core levels in the perfect cells differ by up to 0.04 eV, and mostly by under 0.01, so a shift of under 0.1 eV means little. Searching 47 defects again, with three times the random moves, found a state that was over 0.1 eV lower at 5 of their 154 stable charges (3%), all in oxides.", "notes": ["With one k-point, atoms that should be alike beside a deep defect in silicon can differ in their places and shifts, and the most shifted of them is the one given. This host's narrow gap probably gives it the same error.", "This PAW file for As freezes the shallow 3d shell that holds the hole, which can put its shifts off, above all beside O or F. "], "lines": [{"line": "Ag 3d", "atom": "Ag1", "which": "the defect's own Ag", "neighbours_in_r²SCAN": "4 Ga at 2.62 Å and 6 As at 2.88 Å", "Bader_charge_in_r²SCAN_e": 0.21, "against": "the line of Ag_Ga(-2) in the same crystal", "shift_eV": {"r²SCAN": 2.2, "HSE06": 2.29, "PBEsol": 2.0}, "agreement_between_methods": "The three methods agree on the sign. They span 0.29 eV, or 13% of their mean size.", "parts_in_r²SCAN_eV": {"initial_state": 1.9, "screening": 0.3}, "alignment_and_images_included_in_r²SCAN_eV": 0.55, "reference_sites_in_r²SCAN": [{"neighbours": "4 As at 2.51 Å", "Bader_charge_e": 0.04}]}, {"line": "Ga 2p", "atom": "Ga3", "which": "the Ga whose bonds the defect changes most, or one of several such, which is on or near a site of its own, 2.6 Å from the nearest part of the defect", "neighbours_in_r²SCAN": "4 As at 2.40 to 2.54 Å and 1 Ag at 2.62 Å", "Bader_charge_in_r²SCAN_e": 0.63, "against": "the line of Ga in the perfect crystal", "shift_eV": {"r²SCAN": 0.41, "HSE06": 0.43, "PBEsol": 0.37}, "agreement_between_methods": "The three methods agree on the sign. They span 0.06 eV, or 15% of their mean size.", "parts_in_r²SCAN_eV": {"initial_state": 0.46, "screening": -0.05}, "alignment_and_images_included_in_r²SCAN_eV": 0.21, "reference_sites_in_r²SCAN": [{"neighbours": "4 As at 2.45 Å", "Bader_charge_e": 0.67}]}, {"line": "As 3d", "atom": "As6", "which": "the As whose bonds the defect changes most, or one of several such, which is on or near a site of its own, 2.9 Å from the nearest part of the defect", "neighbours_in_r²SCAN": "4 Ga at 2.46 to 2.54 Å and 1 Ag at 2.88 Å", "Bader_charge_in_r²SCAN_e": -0.67, "against": "the line of As in the perfect crystal", "shift_eV": {"r²SCAN": 0.25, "HSE06": 0.26, "PBEsol": 0.24}, "agreement_between_methods": "The three methods agree on the sign. They span 0.02 eV, or 8% of their mean size.", "parts_in_r²SCAN_eV": {"initial_state": 0.33, "screening": -0.08}, "alignment_and_images_included_in_r²SCAN_eV": 0.21, "reference_sites_in_r²SCAN": [{"neighbours": "4 Ga at 2.45 Å", "Bader_charge_e": -0.67}]}], "structure_in_r²SCAN": {"shape": "One Ag lies between the sites, with 4 Ga at 2.62 Å and 6 As at 2.88 Å.", "largest_force_eV_per_Å": 0.02, "triplet_above_the_closed_shell_at_this_structure_and_k_point_eV": 1.52, "nearest_and_most_shifted_atoms": {"columns": "atom, x, y and z (Å from the defect's middle), Bader charge (e), and initial-state shift (eV; Ag 3d, As 3d and Ga 2p) from its own site in the perfect crystal, or for one of the defect's own atoms from its reference. The initial-state shifts of Ga are rough here, with the d shell frozen, which has moved them by up to 0.6 eV, or more than their size", "rows": ["Ag1 0.000 0.000 0.000 +0.21 +1.90", "Ga2 -1.510 1.511 -1.510 +0.63 +0.49", "Ga3 -1.506 -1.513 1.513 +0.63 +0.49", "Ga4 1.513 1.507 1.513 +0.63 +0.49", "Ga5 1.513 -1.513 -1.507 +0.63 +0.49", "As6 -2.879 -0.001 0.001 -0.67 +0.33", "As7 0.002 -0.001 -2.879 -0.67 +0.33", "As8 0.001 2.879 0.001 -0.67 +0.33", "As9 0.004 -0.004 2.884 -0.67 +0.33", "As10 0.004 -2.884 0.003 -0.67 +0.33", "As11 2.885 -0.004 0.004 -0.67 +0.33", "Ga12 -4.267 -1.438 -1.433 +0.67 +0.19", "Ga13 -4.267 1.433 1.438 +0.67 +0.19", "Ga14 1.438 4.268 -1.432 +0.67 +0.19", "Ga15 1.438 1.432 -4.268 +0.67 +0.19", "Ga16 -1.432 -1.438 -4.268 +0.67 +0.19"]}, "references": {"Ag_Ga(-2)": "One Ag lies on a 4-fold site of Ga, with 4 As at 2.51 Å."}, "primitive_cell_Å": ["2.8340 -2.8341 0.0000", "-2.8340 0.0000 -2.8340", "2.8340 2.8341 0.0000"], "supercell_matrix": [[3, 6, 3], [3, 0, 3], [3, 0, -3]], "nearest_image_Å": 17}, "run_times": ["r²SCAN relaxation in VASP, with core levels and a triplet's single point, 2 runs (216 to 217 atoms): 877 to 907 s each on 16 vCPUs (AMD EPYC, Intel Xeon).", "r²SCAN relaxation of the perfect cell in VASP, with core levels (216 atoms): 655 s on 16 vCPUs (AMD EPYC).", "r²SCAN single point in VASP, and its Bader charges in critic2, 3 runs (216 to 217 atoms): 820 to 1,015 s each on 16 vCPUs (AMD EPYC, Intel Xeon).", "r²SCAN single points without a core hole and with each, in VASP, from a semilocal warm-up, 5 runs (216 to 217 atoms): 730 to 2,072 s each on 16 vCPUs (AMD EPYC, Intel Xeon).", "HSE06 single point without a core hole, in VASP, from a semilocal warm-up, 5 runs (216 to 217 atoms): 1,531 to 2,812 s each on 16 vCPUs (AMD EPYC).", "HSE06 single point with a core hole, in VASP, from a semilocal warm-up, 6 runs (216 to 217 atoms): 1,613 to 2,663 s each on 16 vCPUs (AMD EPYC, Intel Xeon).", "PBEsol single points without a core hole and with each, in VASP, from a semilocal warm-up, 5 runs (216 to 217 atoms): 461 to 723 s each on 16 vCPUs (AMD EPYC).", "PBEsol single point without a core hole, in VASP, from a semilocal warm-up (216 atoms): 140 s on 16 vCPUs (Intel Xeon)."]}